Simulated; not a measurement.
{"reaction": "Ga(iPr)3 → GaH(iPr)2 + propene", "what": "β-Hydride elimination from iPr in triisopropylgallium, in the gas", "ligands": {"iPr": "isopropyl"}, "about": "Each species is calculated as one uncharged molecule in vacuum, in its lowest form found, whatever its form in a real solid, liquid or vapour. Molecules are chosen to fill series, and some have never been made.", "series": ["β-Hydride elimination from iPr in M(iPr)3, in the gas", "β-Hydride elimination from X in GaX3, in the gas", "β-Hydride elimination from iPr in Ga(iPr)Z2, in the gas"], "method": {"program": "The DFT code, in Gaussian basis sets, with all electrons and scalar relativity (X2C).", "structures": "Shapes, conformers and spins were searched with the learned potential OrbMol-v2. The lowest few of each spin were then relaxed in PBE0-D3(BJ), which also gave the harmonic vibrations. That used x2c-TZVPPall on C and H, and the energies' basis on other atoms.", "energies": "Single points on those structures, each with a search for lower electronic states, in x2c-TZVPPall (quadruple zeta from K on) with added diffuse functions, and with no counterpoise correction. Open shells are unrestricted, and so is a singlet where that lowers it. Each species has the spin that is lowest in ωB97M-V, which is the main method. ωB97M(2) is a double hybrid.", "CCSD(T)": "On restricted Hartree–Fock orbitals, in x2c-TZVPPall, plus MP2's change on going to x2c-QZVPPall with added diffuse functions. Hf to Hg instead have cc-pwCVTZ-PP and cc-pwCVQZ-PP, with core potentials. The valence is correlated, with any shells just under it, and the rest is frozen. It isn't extrapolated to a complete basis.", "thermal_terms": "An ideal gas at 1 bar, of rigid rotors with PBE0-D3(BJ)'s unscaled harmonic vibrations. The entropy of modes under about 100 cm⁻¹ is damped by Grimme's formula. Only one conformer counts, so entropies and free energies of floppy molecules are rough. All the methods share these terms, and the spin–orbit shift.", "charges_and_bond_orders": "Intrinsic charges and spin populations come from the DFT code's own form of intrinsic atomic orbitals, and bond orders are Wiberg–Mayer indices in similar orbitals.", "spin_orbit_coupling": "Only degenerate radicals' first-order lowering is counted, from their PBE0 orbitals, or for a free atom from the DFT code's built-in PBE atom."}, "check_against_measurements": "This kind of step is unchecked, as the check had no such case. On 16 measured enthalpies of reductive elimination (of H2, CH4, SiH4 or a halogen, mostly from groups 13 and 14), ωB97M-V is off by a mean of 11 kJ/mol (3.7%), and passes the marks that were set beforehand.", "check_of_the_search": "Of 139 random reactions that were searched again, with 2.5 times the effort and other random starts, 0 of 263 species and 2 of 32 saddles came out over 4 kJ/mol lower. The largest fall in a barrier was 41 kJ/mol (13%). The reaction enthalpies moved by a mean of 0.1 kJ/mol (0.04%). That leaves out 1 whose repeat hadn't ended.", "products_less_reactants": {"enthalpy_at_298_K_kJ_per_mol": {"ωB97M-V": 93.3, "PBE0-D3(BJ)": 104.0, "r²SCAN-D4": 95.3, "ωB97M(2)": 96.0, "CCSD(T)": 95.3}, "agreement": "The 5 values agree on its sign. They span 11 kJ/mol, or 11% of ωB97M-V's.", "its_parts_kJ_per_mol": {"ωB97M-V electronic energy": 109.9, "spin–orbit shift": 0.0, "PBE0-D3(BJ) zero-point energy": -17.4, "heating to 298 K": 0.9}, "PBE0-D3(BJ)_entropy_at_298_K_J_per_mol_K": 192, "ωB97M-V_Gibbs_energy_at_1_bar_kJ_per_mol": {"298 K": 36, "500 K": -5, "700 K": -46}, "D3(BJ)_dispersion's_part_of_PBE0's_value_kJ_per_mol": 17.3}, "barrier": {"path": "One step, in the reactant's spin, in which a hydrogen moves from the ligand's β carbon to the centre, through a four-membered ring. No other mechanism was searched, and one may be faster.", "search": "It's the lowest found in 32 tries with the learned potential OrbMol-v2, refined in PBE0-D3(BJ). Only the potential's own saddle, which lies close by, was followed downhill to both sides.", "check_against_measurements": "A check on 9 measured activation energies (of β-hydride elimination from alkyls of B, Al and Ga, and of the decay of SiH4, Si2H6 and GeH4) missed its marks, as only 5 gave a saddle in PBE0. With ωB97M-V added for such saddles, 9 of the same cases give one, and ωB97M-V is off by a mean of 10 kJ/mol (6.3%), and most on Si2H6, whose saddle lies under its products. Its changes between like molecules are 83% off, and too few are clear for a verdict.", "from_the_separate_reactants_to_the_saddle_without_tunnelling": {"enthalpy_at_298_K_kJ_per_mol": {"ωB97M-V": 136.2, "PBE0-D3(BJ)": 130.1, "r²SCAN-D4": 116.5, "ωB97M(2)": 136.6, "CCSD(T)": 134.4}, "agreement": "The 5 values agree on its sign. They span 20 kJ/mol, or 15% of ωB97M-V's.", "its_parts_kJ_per_mol": {"ωB97M-V electronic energy": 149.1, "spin–orbit shift": 0.0, "PBE0-D3(BJ) zero-point energy": -10.4, "heating to 298 K": -2.4}, "PBE0-D3(BJ)_entropy_at_298_K_J_per_mol_K": -10, "ωB97M-V_Gibbs_energy_at_1_bar_kJ_per_mol": {"298 K": 139, "500 K": 140, "700 K": 141}, "D3(BJ)_dispersion's_part_of_PBE0's_value_kJ_per_mol": -2.3}, "saddle_in_PBE0-D3(BJ)": {"imaginary_wavenumber_cm⁻¹": 779, "breaking": [{"bond": "C–H", "length_Å": 1.675, "order": 0.31}, {"bond": "Ga–C", "length_Å": 2.169, "order": 0.5}], "forming": [{"bond": "Ga–H", "length_Å": 1.679, "order": 0.55}], "moving_hydrogen's_intrinsic_charge_e": -0.07, "centre's_intrinsic_charge_e": 0.61, "atoms_Å": "Ga 0.000 0.000 0.000; C -1.710 -0.257 1.486; C -0.874 -1.386 1.422; C 0.032 -1.752 2.567; H -2.655 -0.248 0.959; H -1.206 1.033 0.545; H -1.671 0.391 2.355; H -1.226 -2.204 0.801; H 0.420 -0.863 3.068; H -0.498 -2.344 3.321; H 0.891 -2.340 2.240; C 0.229 -1.924 -2.167; C -0.519 -0.648 -1.803; C -2.022 -0.835 -1.936; H 1.313 -1.795 -2.131; H -0.024 -2.741 -1.485; H -0.029 -2.260 -3.179; H -0.210 0.143 -2.494; H -2.394 -1.599 -1.246; H -2.570 0.088 -1.734; H -2.292 -1.167 -2.945; C 2.068 2.026 0.157; C 1.718 0.662 0.737; C 2.844 -0.336 0.499; H 1.302 2.772 0.375; H 3.019 2.394 0.561; H 2.182 1.982 -0.930; H 1.569 0.772 1.816; H 3.013 -0.497 -0.570; H 2.639 -1.310 0.947; H 3.789 0.028 0.918"}}, "rates": {"method": "Transition-state theory for this one path, with no tunnelling or recrossing. It's capped where the step or its reverse would outrun the collisions of hard spheres 5 Å across. It's the forward rate alone, in the high-pressure limit, so a small molecule at a reactor's pressure can be far slower, and a surface far faster. The rates aren't checked against measurements, and an error of 10 kJ/mol changes one 8-fold at 300 °C. The methods share their entropies, whose error can be tenfold too, and isn't in the spread.", "200 °C": {"log10_of_the_rate_per_s": {"ωB97M-V": -2.5, "PBE0-D3(BJ)": -1.8, "r²SCAN-D4": -0.3, "ωB97M(2)": -2.5, "CCSD(T)": -2.3}, "spread_across_methods_in_powers_of_ten": 2.2, "in_ωB97M-V": {"set_by": "the saddle", "ΔH_kJ_per_mol": 136, "log10_of_the_prefactor_of_exp(−ΔH/RT)_per_s": 12.5}}, "300 °C": {"log10_of_the_rate_per_s": {"ωB97M-V": 0.3, "PBE0-D3(BJ)": 0.8, "r²SCAN-D4": 2.1, "ωB97M(2)": 0.2, "CCSD(T)": 0.4}, "spread_across_methods_in_powers_of_ten": 1.8, "in_ωB97M-V": {"set_by": "the saddle", "ΔH_kJ_per_mol": 135, "log10_of_the_prefactor_of_exp(−ΔH/RT)_per_s": 12.6}}, "400 °C": {"log10_of_the_rate_per_s": {"ωB97M-V": 2.2, "PBE0-D3(BJ)": 2.7, "r²SCAN-D4": 3.8, "ωB97M(2)": 2.2, "CCSD(T)": 2.4}, "spread_across_methods_in_powers_of_ten": 1.6, "in_ωB97M-V": {"set_by": "the saddle", "ΔH_kJ_per_mol": 135, "log10_of_the_prefactor_of_exp(−ΔH/RT)_per_s": 12.7}}}, "species": [{"species": "Ga(iPr)3", "name": "triisopropylgallium", "formula": "C9H21Ga", "spin": "singlet", "starts_relaxed": {"by the learned potential": 40, "by DFT, until clearly higher": 2}, "in_PBE0-D3(BJ)": {"bonds_to_the_centre": [{"ligand": "iPr", "count": 3, "distances_Å": {"Ga–C": 1.987}, "bond_order": 0.83, "relaxed_force_constant_N_per_m": 206, "ligand's_intrinsic_charge_e": -0.28}], "angles_degrees": {"C–Ga–C": [120]}, "centre's_charge_e": {"intrinsic": 0.83, "Bader": 1.26}, "dipole_moment_D": 0.34, "highest_filled_level_eV": -6.44, "orbital_gap_eV": 5.68, "zero_point_energy_kJ_per_mol": 730.8, "entropy_at_298_K_J_per_mol_K": 516, "strongest_harmonic_infrared_bands_[cm⁻¹,km/mol]": [[541, 77], [1494, 43], [3010, 346], [3073, 228], [3100, 179]], "atoms_Å": "Ga 0.000 0.000 0.000; C -1.049 0.108 2.748; C -1.112 -0.727 1.478; C -0.686 -2.171 1.747; H -1.403 1.130 2.590; H -0.027 0.178 3.131; H -1.661 -0.329 3.547; H -2.147 -0.747 1.118; H 0.353 -2.229 2.086; H -1.299 -2.625 2.535; H -0.776 -2.804 0.861; C 0.890 -1.678 -2.147; C -0.237 -0.690 -1.848; C -1.600 -1.323 -2.090; H 1.880 -1.228 -2.035; H 0.850 -2.549 -1.486; H 0.820 -2.060 -3.173; H -0.120 0.165 -2.524; H -1.775 -2.167 -1.417; H -2.418 -0.616 -1.939; H -1.686 -1.708 -3.114; C 2.016 1.983 -0.820; C 1.499 1.240 0.404; C 2.619 0.448 1.079; H 1.246 2.603 -1.284; H 2.855 2.642 -0.565; H 2.377 1.291 -1.586; H 1.123 1.972 1.129; H 3.025 -0.323 0.417; H 2.285 -0.049 1.994; H 3.457 1.101 1.352"}}, {"species": "GaH(iPr)2", "name": "hydridodiisopropylgallium", "formula": "C6H15Ga", "spin": "singlet", "starts_relaxed": {"by the learned potential": 32, "by DFT, until clearly higher": 3}, "in_PBE0-D3(BJ)": {"bonds_to_the_centre": [{"ligand": "H", "count": 1, "distances_Å": {"Ga–H": 1.572}, "bond_order": 0.92, "relaxed_force_constant_N_per_m": 208, "ligand's_intrinsic_charge_e": -0.17}, {"ligand": "iPr", "count": 2, "distances_Å": {"Ga–C": 1.98}, "bond_order": 0.85, "relaxed_force_constant_N_per_m": 212, "ligand's_intrinsic_charge_e": -0.27}], "angles_degrees": {"C–Ga–C": [122], "C–Ga–H": [119]}, "centre's_charge_e": {"intrinsic": 0.71, "Bader": 1.23}, "dipole_moment_D": 0.76, "highest_filled_level_eV": -6.63, "orbital_gap_eV": 5.54, "zero_point_energy_kJ_per_mol": 504.0, "entropy_at_298_K_J_per_mol_K": 444, "strongest_harmonic_infrared_bands_[cm⁻¹,km/mol]": [[634, 128], [1902, 255], [3014, 211], [3076, 137], [3102, 85]], "atoms_Å": "Ga 0.000 0.000 0.000; H -1.485 0.044 0.514; C 1.845 -1.631 1.437; C 1.015 -1.693 0.154; C 0.128 -2.929 0.135; H 2.538 -0.785 1.447; H 2.443 -2.541 1.562; H 1.211 -1.550 2.326; H 1.709 -1.737 -0.693; H 0.718 -3.845 0.260; H -0.429 -3.025 -0.800; H -0.606 -2.905 0.946; C 0.448 2.873 0.152; C 0.811 1.663 -0.705; C 2.316 1.555 -0.914; H 0.827 3.801 -0.291; H 0.886 2.800 1.152; H -0.631 2.981 0.276; H 0.336 1.796 -1.687; H 2.841 1.419 0.036; H 2.722 2.463 -1.374; H 2.586 0.713 -1.556"}}, {"species": "propene", "name": "propene", "formula": "C3H6", "smiles": "C=CC", "spin": "singlet"}], "run_times": ["search over shapes, conformers and spins, with the learned potential OrbMol-v2, 3 runs (9 to 31 atoms): 18 to 309 s each on 4 vCPUs (AMD EPYC).", "PBE0-D3(BJ) relaxations and vibrations, in the DFT code (31 atoms): 220 s on 16 vCPUs (AMD EPYC).", "single points in four functionals, with PBE0's charges and bond orders, in the DFT code, 2 runs (31 atoms): 136 to 149 s each on 16 vCPUs (AMD EPYC).", "PBE0-D3(BJ) relaxations and vibrations, in the DFT code (22 atoms): 211 s on 8 vCPUs (AMD EPYC).", "single points in four functionals, with PBE0's charges and bond orders, in the DFT code (22 atoms): 137 s on 8 vCPUs (AMD EPYC).", "PBE0-D3(BJ) relaxations and vibrations, in the DFT code (9 atoms): 12 s on 4 vCPUs (AMD EPYC).", "single points in four functionals, with PBE0's charges and bond orders, in the DFT code (9 atoms): 27 s on 4 vCPUs (AMD EPYC).", "CCSD(T) in a triple-zeta basis, and MP2 in a quadruple-zeta one, in the DFT code, 2 runs (31 atoms): 39 to 43 s each on one H200.", "CCSD(T) in a triple-zeta basis, and MP2 in a quadruple-zeta one, in the DFT code (22 atoms): 248 s on 32 vCPUs (AMD EPYC).", "CCSD(T) in a triple-zeta basis, and MP2 in a quadruple-zeta one, in the DFT code (9 atoms): 7 s on 8 vCPUs (AMD EPYC).", "search for the saddle point, with the learned potential OrbMol-v2 (31 atoms): 679 s on 4 vCPUs (AMD EPYC).", "PBE0-D3(BJ) saddle search and vibrations, in the DFT code (31 atoms): 150 s on 16 vCPUs (AMD EPYC)."]}